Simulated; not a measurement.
{"series": "Ni(CH3CH(CH2)NCHCHNCH(CH3)CH3)* → Ni* + CH3CH(CH2)NCHCHNCH(CH3)CH3*, on the clean faces of conductors", "what_changes": "the face", "about": "These values are gathered from the members' own records, and the series may have further members that aren't given here. A pair of members is compared in the methods that have both. The methods disagree on it if two put it in opposite orders, each by more than any stated margin, and it's otherwise too close to tell if one is within that margin. Signs are counted likewise. A percentage is null where the mean size is within the margin. Agreement between methods doesn't show that they're right.", "quantities": [{"quantity": "the reaction's energy, in eV", "methods_and_checks": ["Plane-wave PAW DFT. rev-vdW-DF2 made the structures and vibrations, from starts that learned potentials proposed, and r²SCAN+rVV10, optB88-vdW and RPBE are single points on those structures. optB88-vdW is close kin to rev-vdW-DF2, so their agreement shows little, and RPBE has no dispersion, so it binds large fragments too weakly. A star marks what is adsorbed. Each fragment is alone in its cell on a clean face, where a film that grows is crowded and rough. Energies are electronic, with no zero-point energy unless they say so. Against 9 binding energies of H, O and small molecules on Ru, Rh and Ir, derived from measurements, the mean absolute error was 0.33 eV (29% of the mean size) in rev-vdW-DF2, 0.49 (43%) in r²SCAN+rVV10, 0.33 (29%) in optB88-vdW and 0.29 (25%) in RPBE. In rev-vdW-DF2, all of them were too strong. RPBE's error is mostly that of NH₃ and two alkanes, which it binds too weakly or not at all. In rev-vdW-DF2, 7 differences between them of over 0.2 eV (0.61 on average) were 25% off, and 100% had the right sign. So rev-vdW-DF2 missed our pass mark (0.2 eV and 25%, with differences under 50% off and 85% right in sign). Trends between faces are barely tested. No measured case had a halogen, a precursor or a large ligand, or was on Mo or a compound. In all 26 whole reactions that were checked against tabulated enthalpies (of metal halides, carbonyls and RuO₄), all four methods put the way from the gaseous precursor to the film too far uphill, by a mean 1.6 to 1.9 eV a molecule (47% to 57% of the mean size). Their spread doesn't show this error, and how it's shared among the steps is unknown."], "members": [{"member": "NiAl(100)", "rev-vdW-DF2": -0.24, "r²SCAN+rVV10": -0.11, "optB88-vdW": -0.3, "RPBE": -0.42}, {"member": "δ-Ni₂Si(100)", "rev-vdW-DF2": 0.19, "r²SCAN+rVV10": 0.39, "optB88-vdW": 0.02, "RPBE": -0.12}], "agreement": {"margin": 0.05, "all methods but RPBE": {"on_each_member's_sign": {"agree": 1, "disagree": 0, "too_close_to_tell": 1}, "on_each_pair's_order": {"agree": 1, "disagree": 0}}, "all methods": {"on_each_member's_sign": {"agree": 1, "disagree": 1}, "on_each_pair's_order": {"agree": 1, "disagree": 0}}, "r²SCAN+rVV10 against rev-vdW-DF2": {"on_each_member's_sign": {"agree": 2, "disagree": 0}, "on_each_pair's_order": {"agree": 1, "disagree": 0}, "mean_difference": 0.165, "mean_absolute_difference_as_percent_of_the_mean_size": 76.7, "mean_absolute_difference_in_changes_between_members_as_percent_of_their_mean_size": 16.3}, "optB88-vdW against rev-vdW-DF2": {"on_each_member's_sign": {"agree": 1, "disagree": 0, "too_close_to_tell": 1}, "on_each_pair's_order": {"agree": 1, "disagree": 0}, "mean_difference": -0.115, "mean_absolute_difference_as_percent_of_the_mean_size": 53.5, "mean_absolute_difference_in_changes_between_members_as_percent_of_their_mean_size": 25.6}, "RPBE against rev-vdW-DF2": {"on_each_member's_sign": {"agree": 1, "disagree": 1}, "on_each_pair's_order": {"agree": 1, "disagree": 0}, "mean_difference": -0.245, "mean_absolute_difference_as_percent_of_the_mean_size": 114.0, "mean_absolute_difference_in_changes_between_members_as_percent_of_their_mean_size": 30.2}}}]}